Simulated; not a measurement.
{"formula": "Ba3Zn2Ge4", "space_group": "C2/m", "property": "plasma frequency and Fermi velocity", "method": {"name": "r²SCAN", "program": "The DFT code and BoltzTraP2 26.3.1", "known_error": "In our tests on 28 metals, its plasma frequencies missed the measured ones by 13% in the median and were mostly too high, most of all in the magnets Fe and FeSn, at 1.7 and 2.6 times the measured."}, "notes": ["BoltzTraP2 interpolated the bands from 636 irreducible k-points. The sums over the Fermi surface are at 300 K, without spin–orbit coupling. The plasma frequency is Drude's, unscreened. All electrons are taken to have one mean free path λ, which isn't calculated. Correlations that make electrons heavier are left out."], "structure": {"cell": {"a": 12.518, "b": 4.378, "c": 9.037, "beta": 92.9}, "sites": [["Ba", "2a", 0, 0, 0], ["Ba", "4i", 0.3389, 0, 0.3286], ["Zn", "4i", 0.3865, 0, 0.7127], ["Ge", "4i", 0.061, 0, 0.3895], ["Ge", "4i", 0.2876, 0, 0.9451]], "relaxed_in": "r²SCAN", "starting_structure": "a calculated one from the Alexandria database"}, "values": {"plasma_frequency_eV": 2.01, "rms_fermi_velocity_1e5_m_per_s": 4.54, "resistivity_times_mean_free_path_1e-16_ohm_m2": 59.6, "lowest_plasma_frequency_eV": 1.07, "highest_plasma_frequency_eV": 2.59, "resistivity_times_mean_free_path_along_best_axis_1e-16_ohm_m2": 40.2, "resistivity_times_mean_free_path_along_worst_axis_1e-16_ohm_m2": 160}, "ground_state": {"method": "r²SCAN", "program": "dft", "energy_above_hull_meV_per_atom": 0, "magnetic_order": "none"}, "notes_on_the_results": {"notes": ["The plasma frequency is 2.59 eV along b, 2.06 at 5° from [10−1] and 1.07 at 24° from [101], with a root mean square of 2.01. On their own k-mesh, these sums have 0.21 states per eV and atom at the Fermi level.", "The resistivity times λ is 40.2 × 10⁻¹⁶ Ω m² along b, 51.9 at 7° from [10−1] and 160 at 26° from [101], with a harmonic mean of 59.6."]}, "run_times": {"this_property": ["r²SCAN single point with band energies, 5 runs (9 atoms, 200 k-points): from 13 s (bands at 91 k-points) to 26 s (bands at 636 k-points) on 16 vCPUs (AMD EPYC), summing to 99 s.", "BoltzTraP2, band interpolation and Boltzmann transport, 3 runs (9 atoms, 4 bands): from 3 s (91 irreducible k-points) to 4 s (636 irreducible k-points) on 4 vCPUs (AMD EPYC), summing to 10 s.", "Together these used 27 vCPU-minutes."]}}